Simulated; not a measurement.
{"formula": "Ni5GeO4(BO3)2", "space_group": "Pmc2_1", "property": "electric field gradients and quadrupole couplings", "method": {"name": "r²SCAN+U (U = 2.4 eV on Ni)", "program": "our DFT code", "known_error": "In our tests on 74 crystals, none a known magnet or with a U, 83 quadrupole couplings lay typically 10% from the measured ones, but small ones can be far off, and in four salts with nearly degenerate d orbitals Fe's Mössbauer splittings were mostly 1.6 to 3 times too large."}, "notes": ["The gradients are for atoms at rest. Vzz is the tensor's principal value of largest size. A coupling is the size of eQVzz/h, for the isotope's tabulated quadrupole moment Q (Stone, IAEA, INDC(NDS)-0833, 2021). A site's number counts its element's sites in the structure's order.", "The gradients are those of the magnetic state, whose order, uneven filling of the orbitals or slight distortion can give a site a gradient or an asymmetry that the structure's symmetry forbids. Where it makes a site's atoms differ, the largest is given. An NQR line leaves out the hyperfine field of that order, which would split it.", "The remaining notes are on the crystal's structure and ground state.", "In our tests on oxides of divalent Mn or Ni, the gap in r²SCAN with a U was mostly too narrow, by up to 1.8 eV.", "r²SCAN+U can choose the wrong magnetic order, or give one to a crystal that really has none."], "caution": "Some of these results are doubtful; see the notes after them.", "structure": {"cell": {"a": 2.96, "b": 9.333, "c": 12.108}, "sites": [["Ni", "2a", 0, 0.2387, 0], ["Ni", "2a", 0, 0.2444, 0.2863], ["Ni", "2a", 0, 0.2414, 0.5656], ["Ni", "2b", 0.5, 0.0156, 0.3988], ["Ni", "2b", 0.5, 0.2343, 0.7875], ["Ge", "2b", 0.5, 0.4924, 0.1686], ["B", "2b", 0.5, 0.0268, 0.1446], ["B", "2b", 0.5, 0.4888, 0.422], ["O", "2a", 0, 0.1332, 0.859], ["O", "2a", 0, 0.152, 0.4275], ["O", "2a", 0, 0.3682, 0.1403], ["O", "2a", 0, 0.3789, 0.7019], ["O", "2b", 0.5, 0.0992, 0.0464], ["O", "2b", 0.5, 0.1046, 0.2408], ["O", "2b", 0.5, 0.1226, 0.6444], ["O", "2b", 0.5, 0.3668, 0.9236], ["O", "2b", 0.5, 0.4125, 0.3218], ["O", "2b", 0.5, 0.4145, 0.5227]], "relaxed_in": "r²SCAN+U (U = 2.4 eV on Ni)", "starting_structure": "a calculated one from the Materials Project"}, "values": {"sites": {"Ni1": {"Vzz_1e21_V_per_m2": -4.6, "asymmetry": 0.06, "isotope": "61Ni", "quadrupole_coupling_size_MHz": 18.0, "highest_NQR_line_MHz": 9.01}, "Ni2": {"Vzz_1e21_V_per_m2": -7.49, "asymmetry": 0.02, "isotope": "61Ni", "quadrupole_coupling_size_MHz": 29.3, "highest_NQR_line_MHz": 14.7}, "Ni3": {"Vzz_1e21_V_per_m2": -10.7, "asymmetry": 0.04, "isotope": "61Ni", "quadrupole_coupling_size_MHz": 41.7, "highest_NQR_line_MHz": 20.9}, "Ni4": {"Vzz_1e21_V_per_m2": 4.61, "asymmetry": 0.1, "isotope": "61Ni", "quadrupole_coupling_size_MHz": 18.1, "highest_NQR_line_MHz": 9.05}, "Ni5": {"Vzz_1e21_V_per_m2": -1.64, "asymmetry": 0.29, "isotope": "61Ni", "quadrupole_coupling_size_MHz": 6.43, "highest_NQR_line_MHz": 3.26}, "Ge": {"Vzz_1e21_V_per_m2": -5.32, "asymmetry": 0.53, "isotope": "73Ge", "quadrupole_coupling_size_MHz": 25.2, "highest_NQR_line_MHz": 4.11}, "B1": {"Vzz_1e21_V_per_m2": 2.77, "asymmetry": 0.08, "Vzz_axis": "along a", "isotope": "11B", "quadrupole_coupling_size_MHz": 2.72, "highest_NQR_line_MHz": 1.36}, "B2": {"Vzz_1e21_V_per_m2": 2.52, "asymmetry": 0.26, "Vzz_axis": "along a", "isotope": "11B", "quadrupole_coupling_size_MHz": 2.47, "highest_NQR_line_MHz": 1.25}, "O1": {"Vzz_1e21_V_per_m2": 3.48, "asymmetry": 0.95, "isotope": "17O", "quadrupole_coupling_size_MHz": 2.16, "highest_NQR_line_MHz": 0.576}, "O2": {"Vzz_1e21_V_per_m2": 3.83, "asymmetry": 0.54, "isotope": "17O", "quadrupole_coupling_size_MHz": 2.37, "highest_NQR_line_MHz": 0.676}, "O3": {"Vzz_1e21_V_per_m2": 7.94, "asymmetry": 0.74, "isotope": "17O", "quadrupole_coupling_size_MHz": 4.92, "highest_NQR_line_MHz": 1.36}, "O4": {"Vzz_1e21_V_per_m2": 8.71, "asymmetry": 0.99, "isotope": "17O", "quadrupole_coupling_size_MHz": 5.39, "highest_NQR_line_MHz": 1.43}, "O5": {"Vzz_1e21_V_per_m2": -5.25, "asymmetry": 0.88, "isotope": "17O", "quadrupole_coupling_size_MHz": 3.25, "highest_NQR_line_MHz": 0.876}, "O6": {"Vzz_1e21_V_per_m2": -6.22, "asymmetry": 0.88, "isotope": "17O", "quadrupole_coupling_size_MHz": 3.85, "highest_NQR_line_MHz": 1.04}, "O7": {"Vzz_1e21_V_per_m2": 6.07, "asymmetry": 0.65, "isotope": "17O", "quadrupole_coupling_size_MHz": 3.76, "highest_NQR_line_MHz": 1.05}, "O8": {"Vzz_1e21_V_per_m2": 5.27, "asymmetry": 0.9, "isotope": "17O", "quadrupole_coupling_size_MHz": 3.26, "highest_NQR_line_MHz": 0.877}, "O9": {"Vzz_1e21_V_per_m2": 7.53, "asymmetry": 0.27, "isotope": "17O", "quadrupole_coupling_size_MHz": 4.66, "highest_NQR_line_MHz": 1.38}, "O10": {"Vzz_1e21_V_per_m2": 7.46, "asymmetry": 0.42, "isotope": "17O", "quadrupole_coupling_size_MHz": 4.61, "highest_NQR_line_MHz": 1.34}}}, "ground_state": {"method": "r²SCAN+U", "program": "our DFT code", "energy_above_hull_meV_per_atom": 48, "magnetic_order": "ferrimagnetic", "kind_of_order_is_decided_in_this_method": false}, "notes_on_the_results": {"notes": ["By Löwdin's projections, B1's p orbital along the axis of Vzz holds 0.53 electrons, and the two across it 0.64 each on average; B2's p orbital along the axis of Vzz holds 0.53 electrons, and the two across it 0.63 each on average. These counts move charge from anions to cations, so they compare only between sites with like neighbours, and to about 0.03 electron. In our tests an imbalance of under 0.2 electron followed the gradient poorly.", "The gradient at Ni1, Ni2, Ni3, Ni4 and Ni5 is less sure than the known error says. In our repeats of gradients over 0.3 × 10²¹ V/m² that passed our other checks, our DFT code's and VASP's sizes differed by over a quarter at 17 of 48 sites of Ni and 12 of 44 of Ir, against 4% of all others.", "Where the asymmetry is near 1, Vzz's sign and axis say little.", "The remaining notes are on the crystal's structure and ground state.", "The magnetic order is undecided, since the lowest states are too close to rank with confidence."]}, "run_times": {"this_property": ["Our DFT code, r²SCAN+U single point with electric field gradients (36 atoms, 112 k-points, spin-polarised): 2.1 min on 16 vCPUs (AMD EPYC).", "Our DFT code, r²SCAN+U single point (36 atoms, 112 k-points, spin-polarised): 2.6 min on 16 vCPUs (AMD EPYC).", "Together these used 75 vCPU-minutes."]}}